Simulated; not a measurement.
{"formula": "BaLaCuTe2Se", "space_group": "Cmcm", "property": "electronic permittivity and Born charges", "method": {"name": "HSE06 perturbation theory, with the ions held, on the structure from r²SCAN+rVV10", "program": "dft", "known_error": "In our tests of HSE06 on 19 crystals without moments, the electronic permittivity was typically 2% from the measured one, and at worst 35% too low."}, "notes": ["The indices and the reflectance, at normal incidence, hold well below the gap and above the vibrations, and the polarisability is by Clausius and Mossotti's relation. A single permittivity is a mean over directions, and the single index and the reflectance follow from the mean electronic permittivity. The principal indices are listed lowest first, and the birefringence is their spread.", "Tensors have x along a and y in the plane of a and b, and a Born tensor is that of the atom at its site's listed position, with a row for each direction of the field.", "The structure's stability wasn't tested in HSE06.", "The values leave out spin–orbit coupling.", "The remaining notes are on the crystal's structure and ground state.", "r²SCAN+rVV10 puts Cu's and Ag's filled d levels too high, so such a compound's gap is typically 0.6 to 1.1 eV too narrow, and can close.", "With spin–orbit coupling a gap in r²SCAN+rVV10 is usually too narrow, so it needn't be nearer the real one than the gap without."], "caution": "Some of these results are doubtful; see the notes after them.", "values": {"electronic_permittivity": 7.23, "refractive_index": 2.69, "principal_refractive_indices": [2.63, 2.712, 2.723], "birefringence": 0.093, "reflectance_below_the_gap": 0.21, "electronic_polarisability_Å3_per_formula_unit": 29.7, "electronic_permittivity_tensor": [[7.41, 0, 0], [0, 6.91, 0], [0, 0, 7.35]], "born_charges_e": [{"site": "Ba", "mean": 2.89, "tensor": [[2.56, 0, 0], [0, 3.39, 0], [0, 0, 2.72]]}, {"site": "La", "mean": 3.9, "tensor": [[4.37, 0, 0], [0, 2.78, 0.56], [0, 0.48, 4.55]]}, {"site": "Cu", "mean": 0.64, "tensor": [[0.85, 0, 0], [0, 0.56, 0], [0, 0, 0.52]]}, {"site": "Te", "mean": -2.38, "tensor": [[-2.7, 0, 0], [0, -2.31, 0.29], [0, 0.53, -2.15]]}, {"site": "Se", "mean": -2.66, "tensor": [[-2.39, 0, 0], [0, -2.11, 0], [0, 0, -3.49]]}]}, "structure": {"cell": {"a": 4.448, "b": 14.692, "c": 11.268}, "sites": [["Ba", "4c", 0, 0.272, 0.25], ["La", "4a", 0, 0, 0], ["Cu", "4c", 0, 0.5324, 0.25], ["Te", "8f", 0, 0.3542, 0.5698], ["Se", "4c", 0, 0.9379, 0.25]], "relaxed_in": "r²SCAN+rVV10", "starting_structure": "a calculated one from the Open Quantum Materials Database"}, "ground_state": {"method": "r²SCAN+rVV10", "program": "dft", "energy_above_hull_meV_per_atom": 7, "magnetic_order": "none"}, "notes_on_the_results": {"notes": ["Those differ slightly, which adds to the error of any difference between the runs, and can by itself fail a check.", "The field's k-mesh was a little too coarse. So HSE06's response is corrected by two thirds of the change that r²SCAN shows from that mesh to a converged one, since HSE06's electronic permittivity changed by about that share in our tests. Uncorrected, the mean electronic permittivity is 7.04.", "Where the gap without exact exchange is narrow or closed, as it is here, HSE06's electronic permittivity can be far off."]}, "run_times": {"this_property": ["HSE06 single point (12 atoms, 24 k-points): 24 s on 16 vCPUs (AMD EPYC).", "HSE06 DFPT permittivity and Born charges with their ground state (12 atoms, 24 k-points): 16 min on 32 vCPUs (AMD EPYC).", "r²SCAN DFPT permittivity and Born charges with their ground state (12 atoms, 24 k-points): 2.1 min on 16 vCPUs (AMD EPYC).", "r²SCAN DFPT permittivity and Born charges with their ground state (12 atoms, 80 k-points, further k-points of its own for the field's response): 77 s on 16 vCPUs (AMD EPYC).", "Together these used 9.3 vCPU-hours."]}}